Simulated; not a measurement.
{"formula": "ZnSbBO5", "space_group": "C2/c", "property": "Mössbauer parameters", "of": {"nucleus": "121Sb"}, "method": {"name": "r²SCAN", "program": "dft", "known_error": "In our tests its isomer shifts missed 16 measured ones by 0.5 mm/s on average, and its quadrupole couplings missed 83 measured ones of various elements, three of them Sb's, by 10% in the median."}, "notes": ["The parameters are for atoms at rest. Velocities are for the γ ray of 37.13 keV. The coupling is eQVzz, for the ground level's tabulated quadrupole moment Q of −543 mb (Stone, IAEA, INDC(NDS)-0833, 2021).", "The isomer shift is against InSb, from the density at the nucleus by a straight line that is fitted to the measured shifts of 16 sites. In our tests that line put InSb itself at +0.47 mm/s, and not at zero. How well it ranks similar crystals hasn't been tested.", "Spin–orbit coupling is left out, which can move the gradients at and beside Sb. In our tests it moved some heavy elements' by next to nothing, and Bi's in Bi₂Se₃ by over half.", "Where the asymmetry is near 1, the signs and Vzz's axis say little.", "The remaining notes are on the crystal's structure and ground state.", "The gap in r²SCAN is typically 20 to 30% too narrow, by our tests."], "structure": {"cell": {"a": 6.552, "b": 7.883, "c": 7.088, "beta": 116.46}, "sites": [["Zn", "4e", 0, 0.3478, 0.25], ["Sb", "4a", 0, 0, 0], ["B", "4e", 0, 0.6785, 0.25], ["O", "4e", 0, 0.107, 0.25], ["O", "8f", 0.1009, 0.2198, 0.64], ["O", "8f", 0.172, 0.4455, 0.9002]], "relaxed_in": "r²SCAN", "starting_structure": "a calculated one from the Alexandria database"}, "values": {"sites": {"Sb": {"isomer_shift_mm_per_s": 8.73, "quadrupole_coupling_mm_per_s": 2.54, "Vzz_1e21_V_per_m2": -5.79, "asymmetry": 0.88, "Vzz_axis": "at 16° to its shortest bond (to O)"}}}, "ground_state": {"method": "r²SCAN", "program": "dft", "energy_above_hull_meV_per_atom": 87, "magnetic_order": "none"}, "notes_on_the_results": {"notes": ["By Löwdin's projections, Sb's valence shell holds 0.96 s and 1.75 p electrons, of which the p orbital along the axis of Vzz holds 0.59 electrons, and the two across it 0.58 each on average. These counts move charge from anions to cations, so they compare only between sites with like neighbours, and to about 0.03 electron. In our tests an imbalance of under 0.2 electron followed the gradient poorly. In a few test crystals an s electron was worth about −19 mm/s of shift, and a p electron +1."]}, "run_times": {"this_property": ["r²SCAN single point with electric field gradients (16 atoms, 294 k-points): 9 s on 16 vCPUs (Intel Xeon).", "r²SCAN single point (16 atoms, 294 k-points): 8 s on 16 vCPUs (Intel Xeon).", "Together these used 4.5 vCPU-minutes."]}}